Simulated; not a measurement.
{"material": "amorphous Nb₀.₆Zr₀.₄O₁.₆₇N₀.₄₂ on 4H-SiC", "family": "amorphous insulators on GaN and silicon carbide", "design": {"channel": "4H-SiC", "host": "Nb", "guest": "Zr", "share": 0.4, "nitrogen": 0.2}, "what": "one periodic stack of amorphous Nb₀.₆Zr₀.₄O₁.₆₇N₀.₄₂ and 4H-SiC(0001), with two interfaces", "formula": "Nb18Zr12C120H24N14O60Si120", "method": "Quenched from the melt with the learned potential PET-MAD, and partly relaxed in r²SCAN with the channel's inner planes held. The barriers use this stack's line-up, HSE06 edges for the channel, and dielectric-dependent PBE0 edges for the vibrating glass. The channel is two mirrored halves, whose backs are capped with hydrogen and face each other across a gap.", "check_against_measurements": {"summary": "Barriers for holes were compared with 18 photoemission values from three groups, mostly of simple oxides on GaN. A change of insulator within one group's values was 0.63 eV off, against 1.03 eV for predicting no change, but among the metal oxides alone it was hardly better than predicting no change. Barriers for electrons failed the same check (1.6 eV off, no better than no change), and oxynitrides, the interface's own dipole and the other properties are unchecked.", "properties": {"barrier for holes": {"bar": "missed, with an error in a change of 0.63 eV, where 0.5 was allowed and predicting no change gives 1.03", "least_change_taken_as_resolved": "0.65 eV"}}, "failed": {"barrier for electrons": "an error in a change of 1.63 eV, against a bar of 0.50 and 1.60 for predicting no change"}}, "known_limit": "Against 12 measured cases on GaN and SiC, ten of this method's conduction edges were within about 0.8 eV, as often high as low. MgO's was about 3 eV too low, and that of an oxide of Al and Ti 1.5 eV too high. So a change in the barrier for electrons between insulators was no better than predicting none.", "caveats": ["By our own rule, a cell is partly crystallised if its cations' strongest Bragg peak is over half a perfect crystal's. Glassy ones have 0.15 to 0.4 of it, and some lie between.", "The hybrid's gaps of these glasses can miss those of real films by about 2 eV either way. Silica's is 9.9 eV against a measured 8.9 (Afanas'ev and Stesmans, 2000), and MgO's barriers on GaN are 2.3 eV for holes and 0.1 for electrons, against a measured 1.2 and 2.8 (Supardan and colleagues, 2019)."], "quench_ps": 13.8, "partly_crystallised": false, "strongest_bragg_peak_of_the_cations": 0.255, "barriers_ev": {"electrons": -0.598, "holes": 1.283}, "r2scan_gap_at_one_k_point_ev": 2.05, "largest_force_left_ev_angstrom": 0.093, "structure_from_learned_potential": {"lattice_angstrom": [[9.228, 5.328, 0.0], [-9.228, 5.328, 0.0], [0.0, 0.0, 43.698]], "sites_fractional": [["Si", 0.001, 0.5028, 0.6276], ["Si", 0.1672, 0.8336, 0.6252], ["Si", 0.0039, 0.0095, 0.629], ["Si", 0.1678, 0.3411, 0.6275], ["Si", 0.3356, 0.67, 0.6255], ["Si", 0.3355, 0.1675, 0.625], ["Si", 0.5007, 0.4981, 0.6283], ["Si", 0.6664, 0.8308, 0.6284], ["Si", 0.5039, 0.0011, 0.6275], ["Si", 0.663, 0.3332, 0.628], ["Si", 0.8342, 0.6674, 0.6293], ["Si", 0.8318, 0.1678, 0.6289], ["C", 0.1666, 0.6674, 0.6119], ["C", 0.3355, 0.9995, 0.6124], ["C", 0.1689, 0.1725, 0.613], ["C", 0.3361, 0.5023, 0.6128], ["C", 0.5032, 0.8357, 0.6125], ["C", 0.4997, 0.3342, 0.612], ["C", 0.6675, 0.6653, 0.6137], ["C", 0.8338, 0.0014, 0.6145], ["C", 0.6677, 0.1687, 0.6132], ["C", 0.8328, 0.5007, 0.6139], ["C", 0.9998, 0.8375, 0.6138], ["C", 0.9981, 0.3342, 0.6134], ["Si", 0.1663, 0.6665, 0.5691], ["Si", 0.3341, 0.9997, 0.5692], ["Si", 0.1666, 0.1678, 0.5697], ["Si", 0.334, 0.5, 0.5696], ["Si", 0.501, 0.834, 0.5695], ["Si", 0.5002, 0.334, 0.5693], ["Si", 0.6669, 0.6662, 0.5702], ["Si", 0.8334, 0.0002, 0.5704], ["Si", 0.6672, 0.1672, 0.5699], ["Si", 0.8329, 0.5, 0.5702], ["Si", 0.9991, 0.8341, 0.5701], ["Si", 0.9991, 0.3332, 0.57], ["C", 0.1667, 0.5, 0.5552], ["C", 0.3333, 0.8333, 0.5552], ["C", 0.1667, 1.0, 0.5552], ["C", 0.3333, 0.3333, 0.5552], ["C", 0.5, 0.6667, 0.5552], ["C", 0.5, 0.1667, 0.5552], ["C", 0.6667, 0.5, 0.5552], ["C", 0.8333, 0.8333, 0.5552], ["C", 0.6667, 1.0, 0.5552], ["C", 0.8333, 0.3333, 0.5552], ["C", 0.0, 0.6667, 0.5552], ["C", 0.0, 0.1667, 0.5552], ["Si", 0.1667, 0.5, 0.5119], ["Si", 0.3333, 0.8333, 0.5119], ["Si", 0.1667, 1.0, 0.5119], ["Si", 0.3333, 0.3333, 0.5119], ["Si", 0.5, 0.6667, 0.5119], ["Si", 0.5, 0.1667, 0.5119], ["Si", 0.6667, 0.5, 0.5119], ["Si", 0.8333, 0.8333, 0.5119], ["Si", 0.6667, 1.0, 0.5119], ["Si", 0.8333, 0.3333, 0.5119], ["Si", 0.0, 0.6667, 0.5119], ["Si", 0.0, 0.1667, 0.5119], ["C", 0.1667, 0.6667, 0.4975], ["C", 0.3333, 0.0, 0.4975], ["C", 0.1667, 0.1667, 0.4975], ["C", 0.3333, 0.5, 0.4975], ["C", 0.5, 0.8333, 0.4975], ["C", 0.5, 0.3333, 0.4975], ["C", 0.6667, 0.6667, 0.4975], ["C", 0.8333, 0.0, 0.4975], ["C", 0.6667, 0.1667, 0.4975], ["C", 0.8333, 0.5, 0.4975], ["C", 0.0, 0.8333, 0.4975], ["C", 0.0, 0.3333, 0.4975], ["Si", 0.1667, 0.6667, 0.4543], ["Si", 0.3333, 0.0, 0.4543], ["Si", 0.1667, 0.1667, 0.4543], ["Si", 0.3333, 0.5, 0.4543], ["Si", 0.5, 0.8333, 0.4543], ["Si", 0.5, 0.3333, 0.4543], ["Si", 0.6667, 0.6667, 0.4543], ["Si", 0.8333, 0.0, 0.4543], ["Si", 0.6667, 0.1667, 0.4543], ["Si", 0.8333, 0.5, 0.4543], ["Si", 0.0, 0.8333, 0.4543], ["Si", 0.0, 0.3333, 0.4543], ["C", 1.0, 0.5, 0.44], ["C", 0.1667, 0.8333, 0.44], ["C", 0.0, 0.0, 0.44], ["C", 0.1667, 0.3333, 0.44], ["C", 0.3333, 0.6667, 0.44], ["C", 0.3333, 0.1667, 0.44], ["C", 0.5, 0.5, 0.44], ["C", 0.6667, 0.8333, 0.44], ["C", 0.5, 1.0, 0.44], ["C", 0.6667, 0.3333, 0.44], ["C", 0.8333, 0.6667, 0.44], ["C", 0.8333, 0.1667, 0.44], ["Si", 1.0, 0.5, 0.3967], ["Si", 0.1667, 0.8333, 0.3967], ["Si", 0.0, 0.0, 0.3967], ["Si", 0.1667, 0.3333, 0.3967], ["Si", 0.3333, 0.6667, 0.3967], ["Si", 0.3333, 0.1667, 0.3967], ["Si", 0.5, 0.5, 0.3967], ["Si", 0.6667, 0.8333, 0.3967], ["Si", 0.5, 1.0, 0.3967], ["Si", 0.6667, 0.3333, 0.3967], ["Si", 0.8333, 0.6667, 0.3967], ["Si", 0.8333, 0.1667, 0.3967], ["C", 0.1667, 0.6667, 0.3822], ["C", 0.3333, 0.0, 0.3822], ["C", 0.1667, 0.1667, 0.3822], ["C", 0.3333, 0.5, 0.3822], ["C", 0.5, 0.8333, 0.3822], ["C", 0.5, 0.3333, 0.3822], ["C", 0.6667, 0.6667, 0.3822], ["C", 0.8333, 0.0, 0.3822], ["C", 0.6667, 0.1667, 0.3822], ["C", 0.8333, 0.5, 0.3822], ["C", 0.0, 0.8333, 0.3822], ["C", 0.0, 0.3333, 0.3822], ["H", 0.1667, 0.6667, 0.3577], ["H", 0.3333, 0.0, 0.3577], ["H", 0.1667, 0.1667, 0.3577], ["H", 0.3333, 0.5, 0.3577], ["H", 0.5, 0.8333, 0.3577], ["H", 0.5, 0.3333, 0.3577], ["H", 0.6667, 0.6667, 0.3577], ["H", 0.8333, 0.0, 0.3577], ["H", 0.6667, 0.1667, 0.3577], ["H", 0.8333, 0.5, 0.3577], ["H", 0.0, 0.8333, 0.3577], ["H", 0.0, 0.3333, 0.3577], ["Si", 0.9967, 0.5008, 0.0009], ["Si", 0.1674, 0.8376, 0.9992], ["Si", 0.9965, 0.0048, 0.9992], ["Si", 0.1636, 0.337, 0.9985], ["Si", 0.3293, 0.6698, 0.9985], ["Si", 0.3325, 0.1698, 0.9998], ["Si", 0.495, 0.5024, 0.9983], ["Si", 0.6624, 0.8337, 0.0009], ["Si", 0.4945, 0.9985, 0.0011], ["Si", 0.6655, 0.3344, 0.9983], ["Si", 0.8315, 0.6701, 0.0014], ["Si", 0.8284, 0.1669, 0.9991], ["C", 0.1642, 0.669, 0.0142], ["C", 0.3311, 0.0029, 0.0148], ["C", 0.1648, 0.1708, 0.0134], ["C", 0.3294, 0.5019, 0.0132], ["C", 0.4962, 0.8329, 0.0147], ["C", 0.5, 0.3373, 0.0127], ["C", 0.6625, 0.6661, 0.0143], ["C", 0.8301, 0.002, 0.0143], ["C", 0.6634, 0.1675, 0.0135], ["C", 0.8298, 0.501, 0.0143], ["C", 0.9998, 0.8382, 0.0139], ["C", 0.9968, 0.3329, 0.0138], ["Si", 0.1666, 0.6673, 0.0574], ["Si", 0.3327, 0.0003, 0.0577], ["Si", 0.1663, 0.1676, 0.0571], ["Si", 0.3323, 0.5001, 0.057], ["Si", 0.499, 0.8329, 0.0577], ["Si", 0.5003, 0.3343, 0.0569], ["Si", 0.6655, 0.6661, 0.0576], ["Si", 0.833, 0.0006, 0.0575], ["Si", 0.6663, 0.167, 0.0573], ["Si", 0.8324, 0.4999, 0.0576], ["Si", 0.0004, 0.8345, 0.0574], ["Si", 0.9998, 0.333, 0.0573], ["C", 0.1667, 0.5, 0.0719], ["C", 0.3333, 0.8333, 0.0719], ["C", 0.1667, 1.0, 0.0719], ["C", 0.3333, 0.3333, 0.0719], ["C", 0.5, 0.6667, 0.0719], ["C", 0.5, 0.1667, 0.0719], ["C", 0.6667, 0.5, 0.0719], ["C", 0.8333, 0.8333, 0.0719], ["C", 0.6667, 1.0, 0.0719], ["C", 0.8333, 0.3333, 0.0719], ["C", 0.0, 0.6667, 0.0719], ["C", 0.0, 0.1667, 0.0719], ["Si", 0.1667, 0.5, 0.1152], ["Si", 0.3333, 0.8333, 0.1152], ["Si", 0.1667, 1.0, 0.1152], ["Si", 0.3333, 0.3333, 0.1152], ["Si", 0.5, 0.6667, 0.1152], ["Si", 0.5, 0.1667, 0.1152], ["Si", 0.6667, 0.5, 0.1152], ["Si", 0.8333, 0.8333, 0.1152], ["Si", 0.6667, 1.0, 0.1152], ["Si", 0.8333, 0.3333, 0.1152], ["Si", 0.0, 0.6667, 0.1152], ["Si", 0.0, 0.1667, 0.1152], ["C", 0.1667, 0.6667, 0.1297], ["C", 0.3333, 0.0, 0.1297], ["C", 0.1667, 0.1667, 0.1297], ["C", 0.3333, 0.5, 0.1297], ["C", 0.5, 0.8333, 0.1297], ["C", 0.5, 0.3333, 0.1297], ["C", 0.6667, 0.6667, 0.1297], ["C", 0.8333, 0.0, 0.1297], ["C", 0.6667, 0.1667, 0.1297], ["C", 0.8333, 0.5, 0.1297], ["C", 0.0, 0.8333, 0.1297], ["C", 0.0, 0.3333, 0.1297], ["Si", 0.1667, 0.6667, 0.1729], ["Si", 0.3333, 0.0, 0.1729], ["Si", 0.1667, 0.1667, 0.1729], ["Si", 0.3333, 0.5, 0.1729], ["Si", 0.5, 0.8333, 0.1729], ["Si", 0.5, 0.3333, 0.1729], ["Si", 0.6667, 0.6667, 0.1729], ["Si", 0.8333, 0.0, 0.1729], ["Si", 0.6667, 0.1667, 0.1729], ["Si", 0.8333, 0.5, 0.1729], ["Si", 0.0, 0.8333, 0.1729], ["Si", 0.0, 0.3333, 0.1729], ["C", 1.0, 0.5, 0.1871], ["C", 0.1667, 0.8333, 0.1871], ["C", 0.0, 0.0, 0.1871], ["C", 0.1667, 0.3333, 0.1871], ["C", 0.3333, 0.6667, 0.1871], ["C", 0.3333, 0.1667, 0.1871], ["C", 0.5, 0.5, 0.1871], ["C", 0.6667, 0.8333, 0.1871], ["C", 0.5, 1.0, 0.1871], ["C", 0.6667, 0.3333, 0.1871], ["C", 0.8333, 0.6667, 0.1871], ["C", 0.8333, 0.1667, 0.1871], ["Si", 1.0, 0.5, 0.2305], ["Si", 0.1667, 0.8333, 0.2305], ["Si", 0.0, 0.0, 0.2305], ["Si", 0.1667, 0.3333, 0.2305], ["Si", 0.3333, 0.6667, 0.2305], ["Si", 0.3333, 0.1667, 0.2305], ["Si", 0.5, 0.5, 0.2305], ["Si", 0.6667, 0.8333, 0.2305], ["Si", 0.5, 1.0, 0.2305], ["Si", 0.6667, 0.3333, 0.2305], ["Si", 0.8333, 0.6667, 0.2305], ["Si", 0.8333, 0.1667, 0.2305], ["C", 0.1667, 0.6667, 0.2449], ["C", 0.3333, 0.0, 0.2449], ["C", 0.1667, 0.1667, 0.2449], ["C", 0.3333, 0.5, 0.2449], ["C", 0.5, 0.8333, 0.2449], ["C", 0.5, 0.3333, 0.2449], ["C", 0.6667, 0.6667, 0.2449], ["C", 0.8333, 0.0, 0.2449], ["C", 0.6667, 0.1667, 0.2449], ["C", 0.8333, 0.5, 0.2449], ["C", 0.0, 0.8333, 0.2449], ["C", 0.0, 0.3333, 0.2449], ["H", 0.1667, 0.6667, 0.2694], ["H", 0.3333, 0.0, 0.2694], ["H", 0.1667, 0.1667, 0.2694], ["H", 0.3333, 0.5, 0.2694], ["H", 0.5, 0.8333, 0.2694], ["H", 0.5, 0.3333, 0.2694], ["H", 0.6667, 0.6667, 0.2694], ["H", 0.8333, 0.0, 0.2694], ["H", 0.6667, 0.1667, 0.2694], ["H", 0.8333, 0.5, 0.2694], ["H", 0.0, 0.8333, 0.2694], ["H", 0.0, 0.3333, 0.2694], ["O", 0.9479, 0.9316, 0.7874], ["Nb", 0.5348, 0.1701, 0.7897], ["Nb", 0.9984, 0.1898, 0.9322], ["O", 0.3279, 0.1671, 0.9625], ["Zr", 0.1641, 0.9919, 0.7584], ["O", 0.6591, 0.815, 0.6654], ["O", 0.6666, 0.842, 0.8499], ["O", 0.6252, 0.488, 0.7191], ["N", 0.6316, 0.0482, 0.804], ["Zr", 0.3625, 0.5474, 0.9305], ["N", 0.4156, 0.6028, 0.7192], ["O", 0.0847, 0.4974, 0.7761], ["O", 0.5031, 0.4863, 0.666], ["O", 0.2192, 0.2938, 0.8392], ["O", 0.694, 0.581, 0.8445], ["Zr", 0.8121, 0.8344, 0.9354], ["O", 0.5814, 0.2901, 0.8924], ["Nb", 0.0716, 0.2154, 0.7012], ["O", 0.8309, 0.1722, 0.9611], ["O", 0.5952, 0.1945, 0.7176], ["O", 0.1601, 0.3614, 0.6645], ["Nb", 0.9244, 0.3315, 0.7567], ["O", 0.1539, 0.6758, 0.9105], ["Nb", 0.2025, 0.6912, 0.7637], ["O", 0.2603, 0.2785, 0.7072], ["O", 0.0131, 0.5218, 0.6649], ["O", 0.4771, 0.9806, 0.9639], ["O", 0.5268, 0.3322, 0.7702], ["O", 0.8527, 0.162, 0.7263], ["Nb", 0.7968, 0.7581, 0.8144], ["O", 0.4724, 0.7666, 0.9076], ["Zr", 0.8154, 0.964, 0.7524], ["O", 0.0463, 0.8399, 0.716], ["O", 0.2158, 0.1434, 0.788], ["O", 0.0829, 0.3878, 0.7203], ["O", 0.1109, 0.7897, 0.7748], ["Nb", 0.8262, 0.1886, 0.8267], ["N", 0.1766, 0.844, 0.9594], ["O", 0.7036, 0.1254, 0.8642], ["N", 0.7932, 0.624, 0.7862], ["O", 0.4598, 0.9027, 0.8532], ["Nb", 0.0246, 0.5158, 0.8772], ["Nb", 0.6591, 0.0812, 0.6984], ["N", 0.9587, 0.8585, 0.8445], ["Nb", 0.3578, 0.8549, 0.932], ["O", 0.8828, 0.4923, 0.7307], ["Nb", 0.6463, 0.504, 0.883], ["Zr", 0.7293, 0.2714, 0.922], ["O", 0.4775, 0.5065, 0.9606], ["O", 0.3342, 0.6714, 0.6623], ["O", 0.5586, 0.0412, 0.9101], ["O", 0.7693, 0.7924, 0.7296], ["Zr", 0.982, 0.6383, 0.697], ["O", 0.3032, 0.0797, 0.7189], ["Nb", 0.5261, 0.8451, 0.815], ["Nb", 0.2541, 0.5603, 0.6987], ["N", 0.3277, 0.6758, 0.959], ["Zr", 0.4571, 0.0869, 0.87], ["N", 0.0819, 0.6749, 0.8521], ["Nb", 0.7186, 0.4717, 0.7584], ["Nb", 0.323, 0.4695, 0.858], ["O", 0.2007, 0.4854, 0.888], ["Zr", 0.4859, 0.2943, 0.697], ["O", 0.338, 0.1534, 0.6625], ["O", 0.1261, 0.1635, 0.9085], ["O", 0.6392, 0.3229, 0.6648], ["O", 0.6738, 0.3291, 0.9606], ["N", 0.9918, 0.0154, 0.9592], ["O", 0.7077, 0.6676, 0.9068], ["O", 0.3736, 0.022, 0.7726], ["N", 0.1901, 0.6824, 0.7203], ["N", 0.2902, 0.9629, 0.9027], ["Zr", 0.183, 0.026, 0.9337], ["O", 0.6657, 0.8276, 0.9637], ["O", 0.2424, 0.025, 0.8488], ["O", 0.9221, 0.1924, 0.7838], ["O", 0.843, 0.6656, 0.667], ["O", 0.5099, 0.2053, 0.8297], ["O", 0.5206, 0.0047, 0.6651], ["O", 0.9248, 0.1033, 0.8392], ["O", 0.6201, 0.9313, 0.7238], ["Zr", 0.1019, 0.0809, 0.8253], ["N", 0.4491, 0.4675, 0.8887], ["O", 0.9281, 0.2909, 0.9087], ["O", 0.3846, 0.7723, 0.7838], ["O", 0.9338, 0.3775, 0.8432], ["N", 0.8536, 0.4961, 0.9007], ["O", 0.8066, 0.9927, 0.9083], ["O", 0.6738, 0.8182, 0.7914], ["O", 0.9979, 0.835, 0.9105], ["O", 0.8253, 0.163, 0.6669], ["Nb", 0.633, 0.9286, 0.8838], ["O", 0.8399, 0.683, 0.9635], ["O", 0.1642, 0.8368, 0.6634], ["Zr", 0.989, 0.6495, 0.9367], ["Zr", 0.6119, 0.6693, 0.6999], ["N", 0.0336, 0.0456, 0.6687], ["O", 0.407, 0.6243, 0.8318], ["O", 0.9864, 0.4994, 0.9637], ["Nb", 0.0966, 0.8443, 0.8694], ["Nb", 0.1617, 0.9879, 0.6877], ["N", 0.759, 0.3185, 0.7772], ["O", 0.1576, 0.3418, 0.959], ["O", 0.0302, 0.0664, 0.7331]]}, "structure_after_r2scan": {"lattice_angstrom": [[9.228, 5.328, 0.0], [-9.228, 5.328, 0.0], [0.0, 0.0, 43.698]], "sites_fractional": [["Si", 0.0016, 0.5009, 0.6274], ["Si", 0.1675, 0.832, 0.6252], ["Si", 0.0041, 0.0062, 0.6287], ["Si", 0.1682, 0.3385, 0.6274], ["Si", 0.336, 0.668, 0.6254], ["Si", 0.336, 0.1652, 0.6248], ["Si", 0.5012, 0.496, 0.6281], ["Si", 0.6667, 0.829, 0.6285], ["Si", 0.504, 0.9984, 0.6273], ["Si", 0.6639, 0.3311, 0.6275], ["Si", 0.8346, 0.6653, 0.6292], ["Si", 0.8322, 0.1655, 0.6285], ["C", 0.1673, 0.6661, 0.6121], ["C", 0.3358, 0.9975, 0.6123], ["C", 0.1694, 0.1704, 0.6131], ["C", 0.3362, 0.5003, 0.6129], ["C", 0.5034, 0.8336, 0.6126], ["C", 0.5002, 0.3323, 0.612], ["C", 0.6681, 0.664, 0.6139], ["C", 0.8339, 0.9993, 0.6144], ["C", 0.6679, 0.1666, 0.6132], ["C", 0.8334, 0.4991, 0.6139], ["C", 0.0, 0.8351, 0.6139], ["C", 0.9988, 0.3326, 0.6136], ["Si", 0.1664, 0.6664, 0.5692], ["Si", 0.3342, 0.9993, 0.5692], ["Si", 0.1668, 0.1676, 0.5697], ["Si", 0.3341, 0.4996, 0.5697], ["Si", 0.501, 0.8336, 0.5695], ["Si", 0.5001, 0.3336, 0.5692], ["Si", 0.6669, 0.666, 0.5702], ["Si", 0.8334, 0.9997, 0.5703], ["Si", 0.6671, 0.1667, 0.5698], ["Si", 0.833, 0.4997, 0.5702], ["Si", 0.9991, 0.8336, 0.57], ["Si", 0.9991, 0.3329, 0.57], ["C", 0.1667, 0.5, 0.5552], ["C", 0.3333, 0.8333, 0.5552], ["C", 0.1667, 1.0, 0.5552], ["C", 0.3333, 0.3333, 0.5552], ["C", 0.5, 0.6667, 0.5552], ["C", 0.5, 0.1667, 0.5552], ["C", 0.6667, 0.5, 0.5552], ["C", 0.8333, 0.8333, 0.5552], ["C", 0.6667, 1.0, 0.5552], ["C", 0.8333, 0.3333, 0.5552], ["C", 0.0, 0.6667, 0.5552], ["C", 0.0, 0.1667, 0.5552], ["Si", 0.1667, 0.5, 0.5119], ["Si", 0.3333, 0.8333, 0.5119], ["Si", 0.1667, 1.0, 0.5119], ["Si", 0.3333, 0.3333, 0.5119], ["Si", 0.5, 0.6667, 0.5119], ["Si", 0.5, 0.1667, 0.5119], ["Si", 0.6667, 0.5, 0.5119], ["Si", 0.8333, 0.8333, 0.5119], ["Si", 0.6667, 1.0, 0.5119], ["Si", 0.8333, 0.3333, 0.5119], ["Si", 0.0, 0.6667, 0.5119], ["Si", 0.0, 0.1667, 0.5119], ["C", 0.1667, 0.6667, 0.4975], ["C", 0.3333, 0.0, 0.4975], ["C", 0.1667, 0.1667, 0.4975], ["C", 0.3333, 0.5, 0.4975], ["C", 0.5, 0.8333, 0.4975], ["C", 0.5, 0.3333, 0.4975], ["C", 0.6667, 0.6667, 0.4975], ["C", 0.8333, 0.0, 0.4975], ["C", 0.6667, 0.1667, 0.4975], ["C", 0.8333, 0.5, 0.4975], ["C", 0.0, 0.8333, 0.4975], ["C", 0.0, 0.3333, 0.4975], ["Si", 0.1667, 0.6667, 0.4543], ["Si", 0.3333, 0.0, 0.4543], ["Si", 0.1667, 0.1667, 0.4543], ["Si", 0.3333, 0.5, 0.4543], ["Si", 0.5, 0.8333, 0.4543], ["Si", 0.5, 0.3333, 0.4543], ["Si", 0.6667, 0.6667, 0.4543], ["Si", 0.8333, 0.0, 0.4543], ["Si", 0.6667, 0.1667, 0.4543], ["Si", 0.8333, 0.5, 0.4543], ["Si", 0.0, 0.8333, 0.4543], ["Si", 0.0, 0.3333, 0.4543], ["C", 1.0, 0.5, 0.44], ["C", 0.1667, 0.8333, 0.44], ["C", 0.0, 0.0, 0.44], ["C", 0.1667, 0.3333, 0.44], ["C", 0.3333, 0.6667, 0.44], ["C", 0.3333, 0.1667, 0.44], ["C", 0.5, 0.5, 0.44], ["C", 0.6667, 0.8333, 0.44], ["C", 0.5, 1.0, 0.44], ["C", 0.6667, 0.3333, 0.44], ["C", 0.8333, 0.6667, 0.44], ["C", 0.8333, 0.1667, 0.44], ["Si", 1.0, 0.5, 0.3967], ["Si", 0.1667, 0.8333, 0.3967], ["Si", 0.0, 0.0, 0.3967], ["Si", 0.1667, 0.3333, 0.3967], ["Si", 0.3333, 0.6667, 0.3967], ["Si", 0.3333, 0.1667, 0.3967], ["Si", 0.5, 0.5, 0.3967], ["Si", 0.6667, 0.8333, 0.3967], ["Si", 0.5, 1.0, 0.3967], ["Si", 0.6667, 0.3333, 0.3967], ["Si", 0.8333, 0.6667, 0.3967], ["Si", 0.8333, 0.1667, 0.3967], ["C", 0.1667, 0.6667, 0.3822], ["C", 0.3333, 0.0, 0.3822], ["C", 0.1667, 0.1667, 0.3822], ["C", 0.3333, 0.5, 0.3822], ["C", 0.5, 0.8333, 0.3822], ["C", 0.5, 0.3333, 0.3822], ["C", 0.6667, 0.6667, 0.3822], ["C", 0.8333, 0.0, 0.3822], ["C", 0.6667, 0.1667, 0.3822], ["C", 0.8333, 0.5, 0.3822], ["C", 0.0, 0.8333, 0.3822], ["C", 0.0, 0.3333, 0.3822], ["H", 0.1667, 0.6667, 0.3577], ["H", 0.3333, 0.0, 0.3577], ["H", 0.1667, 0.1667, 0.3577], ["H", 0.3333, 0.5, 0.3577], ["H", 0.5, 0.8333, 0.3577], ["H", 0.5, 0.3333, 0.3577], ["H", 0.6667, 0.6667, 0.3577], ["H", 0.8333, 0.0, 0.3577], ["H", 0.6667, 0.1667, 0.3577], ["H", 0.8333, 0.5, 0.3577], ["H", 0.0, 0.8333, 0.3577], ["H", 0.0, 0.3333, 0.3577], ["Si", 0.998, 0.4986, 0.001], ["Si", 0.1691, 0.8349, 0.9992], ["Si", 0.9979, 0.0019, 0.9994], ["Si", 0.1641, 0.3338, 0.9994], ["Si", 0.3301, 0.667, 0.9986], ["Si", 0.3331, 0.1673, 0.9999], ["Si", 0.4964, 0.5003, 0.9985], ["Si", 0.6647, 0.8317, 0.0007], ["Si", 0.4964, 0.9973, 0.0014], ["Si", 0.6665, 0.3322, 0.9985], ["Si", 0.8336, 0.6675, 0.0015], ["Si", 0.8294, 0.1648, 0.9993], ["C", 0.1653, 0.6667, 0.0142], ["C", 0.3326, 0.0011, 0.0149], ["C", 0.1658, 0.1683, 0.0138], ["C", 0.3305, 0.4999, 0.0134], ["C", 0.498, 0.8313, 0.0144], ["C", 0.5006, 0.335, 0.0127], ["C", 0.6644, 0.6644, 0.0142], ["C", 0.8313, 0.0002, 0.0142], ["C", 0.6645, 0.1657, 0.0137], ["C", 0.8309, 0.4988, 0.0144], ["C", 0.0013, 0.8359, 0.014], ["C", 0.9975, 0.3312, 0.014], ["Si", 0.1668, 0.6669, 0.0574], ["Si", 0.3328, 0.9999, 0.0577], ["Si", 0.1663, 0.1669, 0.0573], ["Si", 0.3326, 0.4999, 0.0571], ["Si", 0.4993, 0.8325, 0.0576], ["Si", 0.5005, 0.3339, 0.0569], ["Si", 0.6658, 0.6657, 0.0575], ["Si", 0.8331, 0.0002, 0.0574], ["Si", 0.6664, 0.1665, 0.0573], ["Si", 0.8324, 0.4995, 0.0576], ["Si", 0.0008, 0.8343, 0.0574], ["Si", 0.9997, 0.3326, 0.0574], ["C", 0.1667, 0.5, 0.0719], ["C", 0.3333, 0.8333, 0.0719], ["C", 0.1667, 1.0, 0.0719], ["C", 0.3333, 0.3333, 0.0719], ["C", 0.5, 0.6667, 0.0719], ["C", 0.5, 0.1667, 0.0719], ["C", 0.6667, 0.5, 0.0719], ["C", 0.8333, 0.8333, 0.0719], ["C", 0.6667, 1.0, 0.0719], ["C", 0.8333, 0.3333, 0.0719], ["C", 0.0, 0.6667, 0.0719], ["C", 0.0, 0.1667, 0.0719], ["Si", 0.1667, 0.5, 0.1152], ["Si", 0.3333, 0.8333, 0.1152], ["Si", 0.1667, 1.0, 0.1152], ["Si", 0.3333, 0.3333, 0.1152], ["Si", 0.5, 0.6667, 0.1152], ["Si", 0.5, 0.1667, 0.1152], ["Si", 0.6667, 0.5, 0.1152], ["Si", 0.8333, 0.8333, 0.1152], ["Si", 0.6667, 1.0, 0.1152], ["Si", 0.8333, 0.3333, 0.1152], ["Si", 0.0, 0.6667, 0.1152], ["Si", 0.0, 0.1667, 0.1152], ["C", 0.1667, 0.6667, 0.1297], ["C", 0.3333, 0.0, 0.1297], ["C", 0.1667, 0.1667, 0.1297], ["C", 0.3333, 0.5, 0.1297], ["C", 0.5, 0.8333, 0.1297], ["C", 0.5, 0.3333, 0.1297], ["C", 0.6667, 0.6667, 0.1297], ["C", 0.8333, 0.0, 0.1297], ["C", 0.6667, 0.1667, 0.1297], ["C", 0.8333, 0.5, 0.1297], ["C", 0.0, 0.8333, 0.1297], ["C", 0.0, 0.3333, 0.1297], ["Si", 0.1667, 0.6667, 0.1729], ["Si", 0.3333, 0.0, 0.1729], ["Si", 0.1667, 0.1667, 0.1729], ["Si", 0.3333, 0.5, 0.1729], ["Si", 0.5, 0.8333, 0.1729], ["Si", 0.5, 0.3333, 0.1729], ["Si", 0.6667, 0.6667, 0.1729], ["Si", 0.8333, 0.0, 0.1729], ["Si", 0.6667, 0.1667, 0.1729], ["Si", 0.8333, 0.5, 0.1729], ["Si", 0.0, 0.8333, 0.1729], ["Si", 0.0, 0.3333, 0.1729], ["C", 1.0, 0.5, 0.1871], ["C", 0.1667, 0.8333, 0.1871], ["C", 0.0, 0.0, 0.1871], ["C", 0.1667, 0.3333, 0.1871], ["C", 0.3333, 0.6667, 0.1871], ["C", 0.3333, 0.1667, 0.1871], ["C", 0.5, 0.5, 0.1871], ["C", 0.6667, 0.8333, 0.1871], ["C", 0.5, 1.0, 0.1871], ["C", 0.6667, 0.3333, 0.1871], ["C", 0.8333, 0.6667, 0.1871], ["C", 0.8333, 0.1667, 0.1871], ["Si", 1.0, 0.5, 0.2305], ["Si", 0.1667, 0.8333, 0.2305], ["Si", 0.0, 0.0, 0.2305], ["Si", 0.1667, 0.3333, 0.2305], ["Si", 0.3333, 0.6667, 0.2305], ["Si", 0.3333, 0.1667, 0.2305], ["Si", 0.5, 0.5, 0.2305], ["Si", 0.6667, 0.8333, 0.2305], ["Si", 0.5, 1.0, 0.2305], ["Si", 0.6667, 0.3333, 0.2305], ["Si", 0.8333, 0.6667, 0.2305], ["Si", 0.8333, 0.1667, 0.2305], ["C", 0.1667, 0.6667, 0.2449], ["C", 0.3333, 0.0, 0.2449], ["C", 0.1667, 0.1667, 0.2449], ["C", 0.3333, 0.5, 0.2449], ["C", 0.5, 0.8333, 0.2449], ["C", 0.5, 0.3333, 0.2449], ["C", 0.6667, 0.6667, 0.2449], ["C", 0.8333, 0.0, 0.2449], ["C", 0.6667, 0.1667, 0.2449], ["C", 0.8333, 0.5, 0.2449], ["C", 0.0, 0.8333, 0.2449], ["C", 0.0, 0.3333, 0.2449], ["H", 0.1667, 0.6667, 0.2694], ["H", 0.3333, 0.0, 0.2694], ["H", 0.1667, 0.1667, 0.2694], ["H", 0.3333, 0.5, 0.2694], ["H", 0.5, 0.8333, 0.2694], ["H", 0.5, 0.3333, 0.2694], ["H", 0.6667, 0.6667, 0.2694], ["H", 0.8333, 0.0, 0.2694], ["H", 0.6667, 0.1667, 0.2694], ["H", 0.8333, 0.5, 0.2694], ["H", 0.0, 0.8333, 0.2694], ["H", 0.0, 0.3333, 0.2694], ["O", 0.9566, 0.9185, 0.7876], ["Nb", 0.5419, 0.1559, 0.7888], ["Nb", 0.0061, 0.1855, 0.9334], ["O", 0.3266, 0.161, 0.9627], ["Zr", 0.1762, 0.9802, 0.7584], ["O", 0.6613, 0.8151, 0.6657], ["O", 0.6712, 0.8244, 0.8503], ["O", 0.629, 0.4784, 0.719], ["N", 0.6391, 0.0328, 0.8037], ["Zr", 0.3791, 0.5559, 0.9298], ["N", 0.4204, 0.5944, 0.7185], ["O", 0.0892, 0.4848, 0.7755], ["O", 0.5063, 0.4836, 0.6658], ["O", 0.2216, 0.2732, 0.841], ["O", 0.7054, 0.5708, 0.8453], ["Zr", 0.8159, 0.8259, 0.9353], ["O", 0.5898, 0.2791, 0.892], ["Nb", 0.0724, 0.2039, 0.7007], ["O", 0.8315, 0.1678, 0.9612], ["O", 0.6055, 0.1871, 0.7166], ["O", 0.162, 0.3554, 0.6648], ["Nb", 0.9313, 0.3226, 0.755], ["O", 0.1562, 0.6768, 0.9087], ["Nb", 0.2105, 0.6793, 0.7637], ["O", 0.2613, 0.2614, 0.7061], ["O", 0.0124, 0.5179, 0.665], ["O", 0.4826, 0.9815, 0.9639], ["O", 0.5307, 0.3169, 0.77], ["O", 0.8631, 0.1513, 0.7254], ["Nb", 0.8078, 0.7449, 0.8145], ["O", 0.4799, 0.7624, 0.9078], ["Zr", 0.8234, 0.9515, 0.7525], ["O", 0.0566, 0.8353, 0.7164], ["O", 0.2286, 0.1265, 0.7893], ["O", 0.0913, 0.3796, 0.72], ["O", 0.1207, 0.7784, 0.7753], ["Nb", 0.8345, 0.1741, 0.8248], ["N", 0.1807, 0.839, 0.9593], ["O", 0.71, 0.1107, 0.8631], ["N", 0.7979, 0.6085, 0.7863], ["O", 0.4661, 0.8894, 0.8529], ["Nb", 0.0277, 0.4999, 0.8769], ["Nb", 0.6619, 0.068, 0.6974], ["N", 0.9704, 0.8409, 0.8448], ["Nb", 0.3652, 0.8539, 0.9327], ["O", 0.8866, 0.4822, 0.7304], ["Nb", 0.6537, 0.4919, 0.8833], ["Zr", 0.7339, 0.2599, 0.9236], ["O", 0.481, 0.5049, 0.9609], ["O", 0.3368, 0.669, 0.6624], ["O", 0.5674, 0.0333, 0.9098], ["O", 0.776, 0.7818, 0.7294], ["Zr", 0.9825, 0.6335, 0.6968], ["O", 0.3129, 0.0713, 0.7193], ["Nb", 0.5324, 0.8276, 0.815], ["Nb", 0.259, 0.5545, 0.6981], ["N", 0.3293, 0.6719, 0.9588], ["Zr", 0.4666, 0.0773, 0.8693], ["N", 0.0906, 0.6569, 0.851], ["Nb", 0.7215, 0.457, 0.7581], ["Nb", 0.3244, 0.454, 0.8584], ["O", 0.2097, 0.4796, 0.8893], ["Zr", 0.4921, 0.2865, 0.6964], ["O", 0.3404, 0.1483, 0.6624], ["O", 0.1301, 0.1583, 0.9088], ["O", 0.6418, 0.3202, 0.6645], ["O", 0.6754, 0.3243, 0.9608], ["N", 0.9952, 0.0094, 0.9593], ["O", 0.7114, 0.651, 0.9086], ["O", 0.3846, 0.0045, 0.7711], ["N", 0.1911, 0.6719, 0.7205], ["N", 0.2993, 0.9586, 0.9032], ["Zr", 0.187, 0.0211, 0.9333], ["O", 0.6709, 0.824, 0.9635], ["O", 0.2508, 0.0056, 0.8492], ["O", 0.9304, 0.1846, 0.7827], ["O", 0.8419, 0.6626, 0.6673], ["O", 0.5177, 0.1917, 0.8289], ["O", 0.5197, 0.9982, 0.6651], ["O", 0.927, 0.0826, 0.8371], ["O", 0.6291, 0.9249, 0.7245], ["Zr", 0.1104, 0.0638, 0.826], ["N", 0.4557, 0.4562, 0.8877], ["O", 0.9306, 0.2801, 0.909], ["O", 0.3934, 0.755, 0.7837], ["O", 0.944, 0.3589, 0.8434], ["N", 0.8597, 0.485, 0.9007], ["O", 0.8116, 0.982, 0.908], ["O", 0.6828, 0.8041, 0.7919], ["O", 0.0035, 0.8298, 0.9105], ["O", 0.8259, 0.1582, 0.6667], ["Nb", 0.6435, 0.9217, 0.8828], ["O", 0.846, 0.6786, 0.9637], ["O", 0.1639, 0.8348, 0.6635], ["Zr", 0.9931, 0.6445, 0.9362], ["Zr", 0.6182, 0.6627, 0.6989], ["N", 0.0344, 0.0386, 0.6685], ["O", 0.4117, 0.6084, 0.832], ["O", 0.9909, 0.4976, 0.9638], ["Nb", 0.1084, 0.8254, 0.8701], ["Nb", 0.1679, 0.9876, 0.6882], ["N", 0.7631, 0.3032, 0.7762], ["O", 0.1547, 0.3321, 0.9603], ["O", 0.0396, 0.0574, 0.7332]]}, "definitions": "The barrier for holes is the channel's valence edge less the insulator's, and that for electrons is the insulator's conduction edge less the channel's. By our own rule, the glass's valence edge passes over one filled level for every 20 anions, which in oxides usually puts it 0.2 to 0.7 eV under the highest, and with nitrogen can put it further. Its conduction edge passes over up to as many empty levels that are spread over fewer than ten atoms.", "run_times": ["r²SCAN and HSE06 on the channel's crystal (8 atoms): 8 s on 16 vCPUs (Intel Xeon).", "melt, quench and vibrations of the glass with PET-MAD, 6 runs (102 atoms): 4,141 to 4,294 s each on 4 vCPUs (AMD EPYC).", "r²SCAN relaxation of the glass in the DFT code, 6 runs (102 atoms): 240 to 1,020 s each on 16 vCPUs (Intel Xeon).", "levels of the glass in the DFT code, once with HSE06 and twice with dielectric-dependent PBE0, 6 runs (102 atoms): 253 to 1,214 s each on 16 vCPUs (AMD EPYC, Intel Xeon).", "melt and quench of the insulator on the channel with PET-MAD, 10 runs (272 atoms): 1,066 to 2,393 s each on 16 vCPUs (AMD EPYC, Intel Xeon).", "r²SCAN relaxation of the stack in the DFT code, 10 runs (368 atoms): 177 to 637 s each on 16 vCPUs (AMD EPYC, Intel Xeon)."]}